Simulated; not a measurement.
{"property": "capture of carriers at a defect's level", "host": "crystalline InGaZnO₄, with Ga and Zn ordered in rows", "formula": "InGaZnO4", "space_group": "P2/m", "defect": "Hf on a site of In next to a vacancy of O", "symbol": "Hf_In–v_O", "level": "(+2/+1)", "lies_on": "site 1 of In's 2 kinds (6 O at a mean 2.19 Å in the crystal) and site 4 of O's 4 kinds (3 In and 1 Zn at a mean 2.12 Å in the crystal)", "method": "Every value is calculated by DFT, and not measured, in our plane-wave PAW DFT code. Each is under its method's name: the screened hybrid HSE06; DD-r²SCAN, which is r²SCAN with a share of 1/ε∞ = 0.247 of unscreened exact exchange; the middle-range hybrid HISS; or plain r²SCAN, whose gap is too narrow. The cell has 168 sites, on r²SCAN's lattice, with one mean-value k-point and smooth cutoffs centred on 510 eV (HSE06 and HISS) and 540 eV (DD-r²SCAN and r²SCAN). Each charge's start came from a search of many sites, shapes and spins in r²SCAN and HSE06, on an earlier build. HSE06 relaxed those starts. To find two states that a downhill path joins, one charge's structure is then given the other charge and relaxed. Each method relaxed both states at those spins, and followed each along the line through the minima, with closed shells kept unpolarised. Lower electronic states were searched for at both minima's structures, and not at the other points. The points take a looser SCF tolerance than the default, which moved a test's energy by under 0.2 meV. Where the carrier leaves its orbital on the defect, the difference of the two curves is extended as a straight line. Levels have Kumagai and Oba's correction (Phys. Rev. B 89, 195205), and count from that method's own band edges. The ions beyond the cell are added, as a second vibration that a point charge displaces, to the relaxation energies, Huang–Rhys factors, light, barriers and cross-sections. Cross-sections follow Alkauskas, Yan and Van de Walle (Phys. Rev. B 90, 075202), on each method's anharmonic curves. All take HSE06's electron–phonon coupling with the bands within 26 meV of the edge, uncorrected for the cell's charge, and a point charge's Sommerfeld factor at HSE06's harmonic mean mass. That analysis is by our own code. There is no spin–orbit coupling, dispersion term, vibrational entropy or narrowing of the gap by vibrations.", "lab_check": {"result": "This kind missed most of the marks that were set before it was compared with measurements. Only its levels passed. The figures are HSE06's, mostly for Si, Ge and GaN, and no gate oxide or silicon nitride was checked.", "levels": "Passed in HSE06 and DD-r²SCAN, and missed in the other two. 55 of 57 were found, and missed by 0.13 eV on average (10% of the gap), and by up to 0.67. DD-r²SCAN's missed by 0.13, HISS's by 0.18 and r²SCAN's by 0.28. Differences within a host missed by 0.14 eV, which is 90% of their mean size, though those over 0.2 eV had the right sign in 93% of pairs. The only three in oxides (Ga₂O₃ and ZnO) were all about 0.4 eV too shallow (34 to 71% of their depth). HSE06's gaps of GaN and AlN are 8% too narrow, and the other hybrids' 5 to 16% too wide. Oxides' gaps may be further off.", "relaxation_energies": "Missed. 20 were too large by 0.17 eV on average (53% of the measured mean), as an offset and not a factor, and the other hybrids' were larger still. In GaN about 0.07 eV of that comes from how the measured ones are defined. Changes within a host were good to 28%, and those over 0.1 eV had the right sign in 96% of pairs. Ten phonon energies were 37% too low, largely as they leave out the ions beyond the cell.", "light": "Missed. All 16 energies were too low, by 0.45 eV on average (17%; DD-r²SCAN's missed by 12% and HISS's by 11%) and by up to 1.3 in ZnO, though changes over 0.2 eV within a host all had the right sign. Ten widths in GaN were within 11% on average, but their order was unreliable.", "cross_sections": "Missed badly. 30 of 44 got a value. The 16 that release under three times their relaxation energy were off by a median factor of 10, and by up to 10⁵. The other 14 were off by a median factor of about 6,000, and by up to 10¹⁰ or more, nearly all too low, as were all 7 at attractive centres.", "barriers": "Missed. The cross-sections' own had a value for only 11, which missed by 0.02 eV on average, or as much as their size. Of the 16 classical barriers on the curves, 8 were under 0.1 eV, and the rest were 0.12 to 2.3 eV. So a high barrier or a small cross-section here doesn't show that the real capture is slow."}, "known_error": "A random sample, of 69 levels of 25 defects, was repeated in HSE06 in a cell about twice as large, at one k-point. In gaps over 2 eV the levels moved by 0.3% of the gap on average, the relaxation energies by 1.5% of their mean and the barriers by 5% of theirs. In narrower gaps those were 1.3%, 7% and 27%, the last mostly in a few cases. Cross-sections typically moved under twofold, but at worst by over 10⁵ (in Ge). By the later, fuller set of those repeats, about one in nine distances between the minima, and one in seven Huang–Rhys factors, moved by 10% or more. Searching 26 crossings in all coordinates changed their barriers by about 20% of their mean, and lowered 5 by over 0.1 eV. In a small cell, VASP's HSE06 repeated 172 sums of the two relaxation energies to 0.3% of their mean in the wider gaps, and to 0.5% in the narrower. In one more it ended in another electronic state, and was 55% higher. A barrier that rests on an extended curve is rough. Searching 61 defects again, with three times the random moves, found a lower state at 7 of their 183 stable charges (4%).", "definitions": "Q is the mass-weighted distance along the straight line from the higher charge's minimum (x = 0) to the lower's (x = 1). A charge's relaxation energy is its energy at the other's structure above its own minimum. Its phonon energy is from the cell's curvature along Q about that minimum, and its Huang–Rhys factor counts the phonons in its relaxation. A barrier on the curves is the least classical energy at which the two states meet, with the carrier at its band's edge. Tunnelling or a crossing off the line can make a real activation energy far lower, and a repulsive centre's field adds to it. Marcus's is (released − λ)²/4λ, for the mean relaxation energy λ, where the two are within twofold. A capture is inverted if it releases more than the final charge's relaxation energy. Light's energies are vertical ones, between the level and that band's edge. They're given where they lie in the gap and both charges keep the carrier on the defect, and don't show that it glows. A width is at half height, for a Gaussian. It takes one vibration along the line for all those in the cell, and so is narrower than they would give wherever soft and stiff ones both take part. A cross-section is for direct capture by many phonons alone, into one final structure, and is the coefficient over √(3kT/m), with the density-of-states mass. It leaves out capture through excited or hydrogen-like states, other vibrations, Auger capture and light, so a real one can be far larger. The carrier is taken to be in its band, though many oxides trap holes by themselves. A host's atom between the sites, with an empty site beside it, has sometimes just swung aside by about 1 Å, with its bonds whole. A small v is a vacancy.", "notes_with_values_in_HSE06_unless_they_name_another_method": ["Some of these results are doubtful; see the notes after them."], "band_gap_eV": {"HSE06": 3.02, "DD-r²SCAN": 4.08, "HISS": 4.04, "r²SCAN": 1.79}, "level_above_valence_band_eV": {"HSE06": 2.19, "DD-r²SCAN": 2.89, "HISS": 2.91, "r²SCAN": 1.22}, "distance_between_the_minima_u½Å": {"HSE06": 5.94, "DD-r²SCAN": 6.02, "HISS": 6.06, "r²SCAN": 6.09}, "longest_move_of_an_atom_Å": {"HSE06": 0.61, "DD-r²SCAN": 0.62, "HISS": 0.62, "r²SCAN": 0.64}, "part_of_each_relaxation_energy_from_ions_beyond_the_cell_eV": 0.26, "states": [{"charge": 2, "net_spin_μB": 1, "structure_in_HSE06": "One Hf lies 0.51 Å from a 6-fold site of In, with 6 O at 1.99 to 2.26 Å. A 4-fold site of O is empty, 2.56 Å from the Hf.", "relaxation_energy_eV": {"HSE06": 1.25, "DD-r²SCAN": 1.35, "HISS": 1.43, "r²SCAN": 1.12}, "phonon_energy_meV": {"HSE06": 18, "DD-r²SCAN": 19, "HISS": 19, "r²SCAN": 17}, "Huang_Rhys_factor": {"HSE06": 59.0, "DD-r²SCAN": 61.0, "HISS": 65.0, "r²SCAN": 53.0}}, {"charge": 1, "net_spin_μB": 0, "structure_in_HSE06": "One Hf lies 0.48 Å from a 6-fold site of In, with 6 O at 2.00 to 2.28 Å. A 4-fold site of O is empty, 2.52 Å from the Hf.", "relaxation_is_a_rough_one_from_an_extended_curve_in": "r²SCAN", "relaxation_energy_eV": {"HSE06": 0.99, "DD-r²SCAN": 1.04, "HISS": 1.14, "r²SCAN": 0.9}, "phonon_energy_meV": {"HSE06": 19, "DD-r²SCAN": 19, "HISS": 19, "r²SCAN": 18}, "Huang_Rhys_factor": {"HSE06": 43.0, "DD-r²SCAN": 46.0, "HISS": 49.0, "r²SCAN": 39.0}}], "electron_capture": {"reaction": "Hf_In–v_O(+2) + e⁻ → Hf_In–v_O(+1)", "centre": "attractive", "energy_released_eV": {"HSE06": 0.82, "DD-r²SCAN": 1.19, "HISS": 1.14, "r²SCAN": 0.57}, "barrier_rests_on_an_extended_curve_in": "DD-r²SCAN", "barrier_on_the_curves_eV": {"HSE06": 0.01, "DD-r²SCAN": 0.01, "HISS": 0.0, "r²SCAN": 0.05}, "Marcus's_barrier_eV": {"HSE06": 0.02, "DD-r²SCAN": 0.0, "HISS": 0.0, "r²SCAN": 0.05}, "emitted_light_eV": {"DD-r²SCAN": 0.15}, "absorbed_light_that_frees_the_carrier_eV": {"HSE06": 2.08, "DD-r²SCAN": 2.54, "HISS": 2.56, "r²SCAN": 1.69}, "doubts_on_the_cross_section": "A value over 1.7e-13 cm² passes what s-wave scattering allows at 300 K, so it only shows that the capture is very fast.", "direct_multiphonon_cross_section_at_300_K_cm²": {"HSE06": 7.4e-12, "DD-r²SCAN": 7.9e-12, "HISS": 1.1e-11, "r²SCAN": 1.8e-12}, "its_range_among_the_hybrids_in_decades": 0.2, "in_HSE06": {"coupling_eV_per_u½Å": 0.11, "coupling_taken_at": "Hf_In–v_O(+1)", "Sommerfeld_factor_at_300_K": 14.0, "coefficient_at_300_K_cm³_per_s": 0.00017, "cross_section_cm²": {"150 K": 1.6e-11, "450 K": 4.6e-12}, "its_activation_energy_near_300_K_eV": -0.03}}, "hole_capture": {"reaction": "Hf_In–v_O(+1) + h⁺ → Hf_In–v_O(+2)", "centre": "repulsive", "energy_released_eV": {"HSE06": 2.19, "DD-r²SCAN": 2.89, "HISS": 2.91, "r²SCAN": 1.22}, "barrier_rests_on_an_extended_curve_in": "r²SCAN", "barrier_on_the_curves_eV": {"r²SCAN": 0.0}, "Marcus's_barrier_eV": {"HSE06": 0.26, "DD-r²SCAN": 0.6, "HISS": 0.52, "r²SCAN": 0.01}, "emitted_light_eV": {"HSE06": 0.94, "DD-r²SCAN": 1.54, "HISS": 1.48, "r²SCAN": 0.1}, "its_width_at_0_K_eV": {"HSE06": 0.43, "DD-r²SCAN": 0.44, "HISS": 0.45}, "absorbed_light_that_frees_the_carrier_eV": {"DD-r²SCAN": 3.93}, "doubts_on_the_cross_section": "The coupling along the line is very weak, as it is where symmetry forbids it, so other vibrations, or a band just past the edge, may carry the capture.", "direct_multiphonon_cross_section_at_300_K_cm²": {"HSE06": 8.6e-23, "DD-r²SCAN": "under 1e-24", "HISS": "under 1e-24", "r²SCAN": 6.8e-20}, "in_HSE06": {"coupling_eV_per_u½Å": 0.0009, "coupling_taken_at": "Hf_In–v_O(+2)", "Sommerfeld_factor_at_300_K": 0.00055, "coefficient_at_300_K_cm³_per_s": 7e-16, "cross_section_cm²": {"150 K": 1.3e-24, "450 K": 9.7e-22}, "its_activation_energy_near_300_K_eV": 0.16}}, "agreement_between_methods": {"the_level_lies": {"in the gap's upper half": "HSE06, DD-r²SCAN, HISS and r²SCAN"}, "the_lower_barrier_on_the_curves_is": {"the electron's": "HSE06, DD-r²SCAN and HISS", "the hole's": "r²SCAN"}, "the_electron's_capture_is": {"not inverted": "HSE06, HISS and r²SCAN", "inverted": "DD-r²SCAN"}, "the_hole's_capture_is": {"inverted": "HSE06, DD-r²SCAN, HISS and r²SCAN"}, "range_of_λ_among_the_hybrids_as_percent_of_its_mean": 13}, "atoms_in_HSE06": {"orbital_that_takes_the_carrier": "By Löwdin's projections at x = 0.5 and one k-point, which can make like atoms differ, it has 19% on In1 (mostly p), 16% on In2 (mostly p), 8% on Zn1 (mostly s), 6% on Hf1 (mostly d) and 6% on O7 (mostly p), and 6% on the half of the atoms that is furthest from the defect.", "bonds_and_near_distances_that_change_most_Å_from_+2_to_+1": ["Zn1–O10 2.174 → 2.929", "In2–Zn1 3.681 → 3.014", "Zn1–In1 3.653 → 3.005", "Zn1–Hf1 4.164 → 3.620", "In2–In1 3.384 → 3.189", "O8–Zn2 2.451 → 2.328", "In2–Hf1 3.567 → 3.454", "Zn1–O8 1.947 → 2.060", "O9–Ga1 2.262 → 2.159"], "shortest_distances_between_a_vacancy's_neighbours_Å": ["In–In 3.38 → 3.19 (3.32 in the perfect crystal)", "Zn–In 3.65 → 3.00 (3.57 in the perfect crystal)", "In–Zn 3.68 → 3.01 (3.54 in the perfect crystal)", "In–Hf 3.54 → 3.44 (3.32 in the perfect crystal)", "In–Hf 3.57 → 3.45 (3.30 in the perfect crystal)", "Zn–Hf 4.16 → 3.62 (3.54 in the perfect crystal)"], "columns": "atom | place at x = 0, in Å from the defect's middle | move to x = 1, in Å | moments at x = 0 and 1, in μB | Bader charges likewise", "nearest_atoms": ["Hf1 | 0.90 -0.52 -0.74 | -0.03 0.02 0.01 | 0.09 0.00 | 2.70 2.69", "O1 | 2.57 -1.43 -1.32 | -0.02 0.02 0.02 | 0.00 0.00 | -1.32 -1.32", "O2 | 0.71 1.48 -1.18 | 0.04 0.01 -0.03 | 0.04 0.00 | -1.34 -1.34", "O3 | -0.94 -1.35 -1.28 | 0.00 -0.02 -0.03 | 0.04 0.00 | -1.36 -1.36", "Zn1 | -0.90 0.54 2.86 | 0.00 0.02 -0.61 | 0.09 0.00 | 1.24 0.81", "O4 | 0.77 -2.18 0.60 | -0.01 0.00 0.01 | 0.01 0.00 | -1.35 -1.35", "In1 | -2.60 -0.43 -0.22 | 0.09 0.06 0.11 | 0.19 0.00 | 1.69 1.61", "In2 | -0.92 2.51 -0.25 | -0.01 -0.11 0.11 | 0.16 0.00 | 1.75 1.65", "O5 | 2.31 0.44 0.71 | 0.00 0.01 0.02 | 0.00 0.00 | -1.36 -1.37", "O6 | 0.74 -0.48 -3.00 | -0.01 0.01 -0.01 | 0.00 0.00 | -1.35 -1.35", "O7 | -2.52 1.47 -1.35 | -0.03 0.02 -0.03 | 0.06 0.00 | -1.31 -1.33", "O8 | -2.58 -0.44 2.89 | 0.01 0.01 0.06 | 0.03 0.00 | -1.34 -1.34", "O9 | -0.82 2.46 3.02 | 0.01 -0.05 0.05 | 0.02 0.00 | -1.34 -1.33", "O10 | -0.80 0.58 5.03 | -0.01 0.00 0.14 | 0.00 0.00 | -1.34 -1.33", "Ga1 | -0.82 2.47 5.28 | -0.01 -0.03 -0.06 | 0.00 0.00 | 1.99 1.99", "Zn2 | -2.52 -0.42 5.34 | 0.02 0.02 -0.07 | 0.00 0.00 | 1.35 1.36"]}, "curves_in_HSE06": {"columns": "x | Q in u½Å | the cell's energy in eV above its own minimum, of Hf_In–v_O(+2) | of Hf_In–v_O(+1). Brackets mark a point that the curve leaves out, as one charge's electrons are changing their state there or before it, and a dash one that wasn't obtained.", "points": ["-0.83 | -4.95 | 2.701 | (3.756)", "-0.69 | -4.13 | 1.490 | (2.538)", "-0.53 | -3.15 | 0.673 | (1.700)", "-0.36 | -2.15 | 0.248 | (1.224)", "0.00 | 0.00 | 0.000 | 0.731", "0.17 | 0.99 | 0.032 | 0.573", "0.33 | 1.98 | 0.116 | 0.419", "0.50 | 2.97 | 0.247 | 0.268", "0.67 | 3.96 | 0.430 | 0.135", "0.83 | 4.95 | 0.674 | 0.038", "1.00 | 5.94 | 0.990 | 0.000", "1.33 | 7.91 | 1.877 | 0.195", "1.57 | 9.30 | 2.748 | 0.635", "1.81 | 10.73 | (3.860) | 1.433", "2.04 | 12.13 | – | 2.640"]}, "host_crystal": {"primitive_cell_Å": ["6.6346 0.0248 0.0275", "-1.6479 2.8543 0.0000", "1.6985 0.9806 8.6074"], "supercell_matrix": [[-2, -3, 1], [0, 3, -1], [-1, -3, -1]], "nearest_image_Å": 13.2, "means_over_directions_in_r²SCAN": {"optical_permittivity": 4.05, "static_permittivity": 11.9, "mean_longitudinal_optical_phonon_meV": 70}, "masses_of_one_band_and_valley_in_HSE06": {"electron": {"density_of_states": 0.25, "harmonic_mean": 0.25}, "hole": {"density_of_states": 2.1, "harmonic_mean": 1.7}}}, "notes_on_the_results": {"notes_with_values_in_HSE06_unless_they_name_another_method": ["This Hf_In–v_O(+2) lies 0.09 eV above the lowest that was found at that charge, which lies on site 1 of In's 2 kinds (6 O at a mean 2.19 Å in the crystal) and site 2 of O's 4 kinds (1 Ga and 3 In at a mean 2.15 Å in the crystal). The level between the two charges' lowest states, which needs a change of site, is at 2.28 eV from the valence band's edge.", "Hf_In–v_O(+2) is never the lowest charge (a negative U), by at least 0.22 eV: +3 and +1 are equal at 2.50 eV from the valence band's edge, though their lowest states and its own aren't all on one kind of site.", "In the search for starts this pair at +2 and +1 lay above its separated parts at every Fermi level, so there it isn't bound, and would last only while they can't move.", "In HSE06, DD-r²SCAN, HISS and r²SCAN an atom moves by over 0.6 Å, so one straight vibration describes the change only roughly."]}, "run_times": ["HSE06 relaxation and search for lower electronic states in our DFT code, 4 runs (167 atoms): 22 to 26 s each on one H200.", "HSE06 in our DFT code: both charges' relaxations, the points of both curves, and the searches for lower electronic states (167 atoms): 222 s on one H100.", "HSE06 relaxation of the perfect supercell, and band edges in the primitive cell, in our DFT code (168 atoms): 20 s on one H200.", "HSE06 electron–phonon couplings with the band edges in our DFT code (167 atoms): 122 s on one H200.", "DD-r²SCAN in our DFT code: both charges' relaxations, the points of both curves, and the searches for lower electronic states (167 atoms): 341 s on one H200.", "DD-r²SCAN relaxation of the perfect supercell, and band edges in the primitive cell, in our DFT code (168 atoms): 27 s on one H200.", "HISS in our DFT code: both charges' relaxations, the points of both curves, and the searches for lower electronic states (167 atoms): 270 s on one H200.", "HISS relaxation of the perfect supercell, and band edges in the primitive cell, in our DFT code (168 atoms): 41 s on one H200.", "r²SCAN in our DFT code: both charges' relaxations, the points of both curves, and the searches for lower electronic states (167 atoms): 647 s on 32 vCPUs (AMD EPYC).", "r²SCAN relaxation of the perfect supercell, and band edges in the primitive cell, in our DFT code (168 atoms): 18 s on 32 vCPUs (AMD EPYC)."]}